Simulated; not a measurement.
{"formula": "La4RuGe", "space_group": "C2/c", "property": "relaxed structure and formation energy", "method": {"name": "r²SCAN", "program": "dft", "known_error": "On alloys and other crystals with few anions or none in our tests, it missed measured formation enthalpies by 0.05 eV per atom and volumes by 1.5% on average. Its competing phases and elements may have used any of our builds. Put on one zero, their energies agreed within 0.13 meV per atom in nine of ten, but about one magnetic run in fifty ended in another state."}, "notes": ["A learned potential took the relaxation's first steps, and DFT finished it. No distortion of lower symmetry was looked for, except any that an order of spins or orbitals brings, so the crystal may be unstable against one.", "The hull is built from a list of measured and predicted phases of these elements, in the same method. Most of those were relaxed by a learned potential and then loosely by DFT, which in a few left the potential's cell as it was.", "In our tests the cohesive energies of 22 transition metals missed by 0.4 eV per atom on average, and a compound carries its elements' errors in proportion.", "The states at the Fermi level are averaged over about 0.1 eV.", "A label such as La1 counts that element's sites, in the structure's order.", "The formation energy is relative to double hcp La, hcp Ru and diamond Ge.", "Our list of phases has no other structure of this formula, so none was compared."], "caution": "Some of these results are doubtful; see the notes after them.", "values": {"formation_energy_eV_per_atom": -0.502, "energy_above_hull_meV_per_atom": 73, "cohesive_energy_eV_per_atom": 4.82, "band_gap_eV": 0.0, "states_at_fermi_level_per_eV_per_atom": 0.7, "unenhanced_sommerfeld_coefficient_mJ_per_K2_per_mol_of_atoms": 1.66, "density_g_per_cm3": 6.79, "volume_Å3_per_atom": 29.74, "magnetic_order": "ferromagnetic", "kind_of_order_is_decided_in_this_method": false, "net_moment_μB_per_formula_unit": 0.49, "dimensions_of_bonding": 3, "is_polar": false, "nearest_neighbours_Å": {"La–Ru": 2.74, "La–Ge": 3.16}, "neighbours": {"La1": "2 Ge at 3.16 and 3.26 Å, 2 Ru at 3.18 and 3.28 Å and 8 La at 3.55 to 3.97 Å", "La2": "2 Ru at 2.74 and 2.97 Å, 2 Ge at 3.22 and 3.26 Å and 8 La at 3.57 to 3.97 Å", "Ru": "8 La at 2.74 to 3.28 Å and 2 Ru at 3.24 Å", "Ge": "8 La (2 at 3.16, 2 at 3.22 and 4 at 3.26 Å)"}, "lowest_mixture_of_other_formulas": [{"formula": "La5RuGe2", "space_group": "Pnma", "share_of_atoms": 0.667, "formation_energy_eV_per_atom": -0.726, "structure_is_by_analogy": true}, {"formula": "La4Ru", "space_group": "I4_1/amd", "share_of_atoms": 0.208, "formation_energy_eV_per_atom": -0.244, "structure_is_from": "Alexandria"}, {"formula": "La2Ru", "space_group": "Pnma", "share_of_atoms": 0.125, "formation_energy_eV_per_atom": -0.319, "structure_is_from": "OQMD"}], "energy_above_that_mixture_meV_per_atom": 73}, "structure": {"cell": {"a": 9.106, "b": 14.188, "c": 6.461, "beta": 121.23}, "sites": [["La", "8f", 0.1205, 0.1856, 0.0816], ["La", "8f", 0.2203, 0.4371, 0.3189], ["Ru", "4e", 0, 0.0063, 0.25], ["Ge", "4e", 0, 0.6247, 0.25]], "relaxed_in": "r²SCAN", "before_relaxation": {"source": "a calculated one from the Alexandria database", "space_group": "C2/c", "cell": {"a": 9.098, "b": 14.06, "c": 6.437, "beta": 120.67}, "sites": [["La", "8f", 0.1195, 0.1856, 0.081], ["La", "8f", 0.2178, 0.4352, 0.3162], ["Ru", "4e", 0, 0.0049, 0.25], ["Ge", "4e", 0, 0.625, 0.25]]}}, "notes_on_the_results": {"notes": ["The magnetic order is undecided, since a rougher run with opposed spins, which are slight within the atomic spheres, ended near or below parallel spins and wasn't followed up. DFT often gives a metal weak moments that the real one lacks, so this one's may not be real."]}, "run_times": {"relaxation_and_ground_state": ["The learned potential PET-MAD, first guess at the structure, which DFT may not use (12 atoms): 16 s on 4 vCPUs (Intel Xeon).", "r²SCAN single point, 2 runs (12 atoms): 11 s (90 k-points, light settings) and 46 s (36 k-points, spin-polarised) on 4 vCPUs.", "r²SCAN single point, 11 runs: from 11 s to 99 s (both of those: 12 atoms, 90 k-points, spin-polarised, light settings) on 16 vCPUs, summing to 7.9 min.", "r²SCAN relaxation, 2 runs (12 atoms, 120 k-points): 20 s (7 steps) and 49 s (spin-polarised, 8 steps) on 16 vCPUs (AMD EPYC).", "r²SCAN single point with band energies (12 atoms, 240 k-points, bands at 186 k-points, spin-polarised): 98 s on 16 vCPUs (AMD EPYC).", "Together these used 2.9 vCPU-hours."]}}